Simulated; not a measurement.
{"formula": "KNbO3", "space_group": "Pm-3m", "property": "band gap under pressure", "method": {"name": "r²SCAN, from cells of slightly less and more volume with the shape and atoms relaxed, at 0 K", "program": "dft", "known_error": "In our tests of r²SCAN on nine mostly stiff crystals without moments, the gap's dE/d ln V was on average 1.0 eV from the measured one and its dE/dP 7 meV per GPa, though a soft crystal's error per GPa can be many times that."}, "notes": ["The remaining notes are on the crystal's structure and ground state.", "A measured crystal that otherwise matches it is reported with a distortion to a lower symmetry, which the calculated one lacks.", "The gap in r²SCAN is typically 20 to 30% too narrow, by our tests."], "values": {"gap_slope_with_pressure_meV_per_GPa": 12.3, "gap_slope_with_log_volume_eV": -2.4, "least_direct_gap_slope_with_log_volume_eV": -2.19, "hydrostatic_bulk_modulus_GPa": 195}, "measured": ["The measured bulk modulus is 142 GPa, by x-ray diffraction, for the crystal whose published structure has space group Amm2 (quoted by Errandonea and Moya, arXiv:cond-mat/9707309, 1997).", "A bulk modulus that is fitted to volumes under pressure depends on how fast the fit lets it rise with pressure, and can be off by several per cent. At room temperature it also tends to lie below its value at 0 K.", "Measured on KNbO3 (Amm2): bulk modulus 142 GPa (high-pressure X-ray diffraction)."], "structure": {"cell": {"a": 3.996}, "sites": [["K", "1a", 0, 0, 0], ["Nb", "1b", 0.5, 0.5, 0.5], ["O", "3c", 0, 0.5, 0.5]], "relaxed_in": "r²SCAN", "starting_structure": "a calculated one from the Materials Project"}, "ground_state": {"method": "r²SCAN", "program": "dft", "energy_above_hull_meV_per_atom": 9, "band_gap_eV": 1.94, "magnetic_order": "none"}, "notes_on_the_results": {"notes": ["With 2% less and more volume (steps of 0.02 in ln V), and the shape and atoms relaxed, the pressure changes by +4.08 and −3.73 GPa, which is a bulk modulus of 195 GPa.", "The r²SCAN gap changes by +48 meV when squeezed and by −48 meV when stretched, so dE/d ln V is −2.40 eV and dE/dP is 12.3 meV per GPa.", "The least direct gap changes by +42 meV when squeezed and by −45 meV when stretched, so its dE/d ln V is −2.19 eV and its dE/dP is 11.2 meV per GPa.", "The remaining notes are on the crystal's structure and ground state.", "The crystal lies 9 meV per atom above another structure of this formula, a measured one (COD 2310011) in space group Amm2."]}, "run_times": {"this_property": ["r²SCAN relaxation in a fixed cell, 3 runs (5 atoms, 686 k-points, 1 step): 5 to 6 s each on 4 vCPUs (AMD EPYC), summing to 17 s.", "r²SCAN single point with band energies, 3 runs (5 atoms, 128 k-points): from 3 s (bands at 28 k-points) to 4 s (bands at 36 k-points) on 4 vCPUs (AMD EPYC), summing to 11 s.", "Together these used 1.9 vCPU-minutes."]}}